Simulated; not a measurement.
{"material": "amorphous B₁O₁.₀₉N₀.₂₇ on GaN", "family": "amorphous insulators on GaN and silicon carbide", "design": {"channel": "GaN", "host": "B", "guest": null, "share": 0.2, "nitrogen": 0.2}, "what": "one periodic stack of amorphous B₁O₁.₀₉N₀.₂₇ and GaN(0001), with two interfaces", "formula": "Ga120B60H18N138O72", "method": "Quenched from the melt with the learned potential PET-MAD, and partly relaxed in r²SCAN with the channel's inner planes held. The barriers use this stack's line-up, HSE06 edges for the channel, and dielectric-dependent PBE0 edges for the vibrating glass. The channel is two mirrored halves, whose backs are capped with hydrogen and face each other across a gap.", "check_against_measurements": {"summary": "Barriers for holes were compared with 18 photoemission values from three groups, mostly of simple oxides on GaN. A change of insulator within one group's values was 0.63 eV off, against 1.03 eV for predicting no change, but among the metal oxides alone it was hardly better than predicting no change. Barriers for electrons failed the same check (1.6 eV off, no better than no change), and oxynitrides, the interface's own dipole and the other properties are unchecked.", "properties": {"barrier for holes": {"bar": "missed, with an error in a change of 0.63 eV, where 0.5 was allowed and predicting no change gives 1.03", "least_change_taken_as_resolved": "0.65 eV"}}, "failed": {"barrier for electrons": "an error in a change of 1.63 eV, against a bar of 0.50 and 1.60 for predicting no change"}}, "known_limit": "Against 12 measured cases on GaN and SiC, ten of this method's conduction edges were within about 0.8 eV, as often high as low. MgO's was about 3 eV too low, and that of an oxide of Al and Ti 1.5 eV too high. So a change in the barrier for electrons between insulators was no better than predicting none.", "caveats": ["By our own rule, a cell is partly crystallised if its cations' strongest Bragg peak is over half a perfect crystal's. Glassy ones have 0.15 to 0.4 of it, and some lie between.", "The hybrid's gaps of these glasses can miss those of real films by about 2 eV either way. Silica's is 9.9 eV against a measured 8.9 (Afanas'ev and Stesmans, 2000), and MgO's barriers on GaN are 2.3 eV for holes and 0.1 for electrons, against a measured 1.2 and 2.8 (Supardan and colleagues, 2019)."], "quench_ps": 13.8, "partly_crystallised": false, "strongest_bragg_peak_of_the_cations": 0.127, "barriers_ev": {"electrons": 5.215, "holes": -0.002}, "r2scan_gap_at_one_k_point_ev": 0.052, "largest_force_left_ev_angstrom": 0.125, "structure_from_learned_potential": {"lattice_angstrom": [[9.567, 5.524, 0.0], [-9.567, 5.524, 0.0], [0.0, 0.0, 49.048]], "sites_fractional": [["Ga", 0.0003, 0.4998, 0.5709], ["Ga", 0.1709, 0.8356, 0.5722], ["Ga", 0.004, 0.0041, 0.5701], ["Ga", 0.1673, 0.3304, 0.573], ["Ga", 0.3327, 0.6662, 0.5715], ["Ga", 0.3367, 0.1659, 0.5712], ["Ga", 0.498, 0.502, 0.5703], ["Ga", 0.6748, 0.8363, 0.5715], ["Ga", 0.5031, 0.0017, 0.5704], ["Ga", 0.6712, 0.3412, 0.5688], ["Ga", 0.8344, 0.6685, 0.5708], ["Ga", 0.839, 0.1694, 0.5726], ["N", 0.1656, 0.6675, 0.5592], ["N", 0.3376, 0.9998, 0.5574], ["N", 0.1719, 0.1669, 0.5585], ["N", 0.3299, 0.4981, 0.5587], ["N", 0.5046, 0.8346, 0.5601], ["N", 0.5015, 0.3352, 0.5589], ["N", 0.667, 0.6673, 0.5585], ["N", 0.8381, 0.0044, 0.5574], ["N", 0.6707, 0.1712, 0.5601], ["N", 0.8374, 0.5047, 0.5572], ["N", 0.0026, 0.8352, 0.5601], ["N", 0.0033, 0.3339, 0.5591], ["Ga", 0.1663, 0.6669, 0.5191], ["Ga", 0.3335, 0.9998, 0.5184], ["Ga", 0.1674, 0.1671, 0.5188], ["Ga", 0.332, 0.4991, 0.519], ["Ga", 0.5007, 0.8331, 0.5192], ["Ga", 0.4995, 0.3333, 0.5186], ["Ga", 0.6668, 0.667, 0.5188], ["Ga", 0.8339, 0.0008, 0.5184], ["Ga", 0.6678, 0.167, 0.519], ["Ga", 0.8346, 0.5012, 0.518], ["Ga", 0.0007, 0.8337, 0.5192], ["Ga", 0.0006, 0.3329, 0.5193], ["N", 0.0, 0.5, 0.506], ["N", 0.1667, 0.8333, 0.506], ["N", 0.0, 0.0, 0.506], ["N", 0.1667, 0.3333, 0.506], ["N", 0.3333, 0.6667, 0.506], ["N", 0.3333, 0.1667, 0.506], ["N", 0.5, 0.5, 0.506], ["N", 0.6667, 0.8333, 0.506], ["N", 0.5, 0.0, 0.506], ["N", 0.6667, 0.3333, 0.506], ["N", 0.8333, 0.6667, 0.506], ["N", 0.8333, 0.1667, 0.506], ["Ga", 0.0, 0.5, 0.4661], ["Ga", 0.1667, 0.8333, 0.4661], ["Ga", 0.0, 0.0, 0.4661], ["Ga", 0.1667, 0.3333, 0.4661], ["Ga", 0.3333, 0.6667, 0.4661], ["Ga", 0.3333, 0.1667, 0.4661], ["Ga", 0.5, 0.5, 0.4661], ["Ga", 0.6667, 0.8333, 0.4661], ["Ga", 0.5, 0.0, 0.4661], ["Ga", 0.6667, 0.3333, 0.4661], ["Ga", 0.8333, 0.6667, 0.4661], ["Ga", 0.8333, 0.1667, 0.4661], ["N", 0.1667, 0.6667, 0.4531], ["N", 0.3333, 1.0, 0.4531], ["N", 0.1667, 0.1667, 0.4531], ["N", 0.3333, 0.5, 0.4531], ["N", 0.5, 0.8333, 0.4531], ["N", 0.5, 0.3333, 0.4531], ["N", 0.6667, 0.6667, 0.4531], ["N", 0.8333, 1.0, 0.4531], ["N", 0.6667, 0.1667, 0.4531], ["N", 0.8333, 0.5, 0.4531], ["N", 0.0, 0.8333, 0.4531], ["N", 1.0, 0.3333, 0.4531], ["Ga", 0.1667, 0.6667, 0.4132], ["Ga", 0.3333, 1.0, 0.4132], ["Ga", 0.1667, 0.1667, 0.4132], ["Ga", 0.3333, 0.5, 0.4132], ["Ga", 0.5, 0.8333, 0.4132], ["Ga", 0.5, 0.3333, 0.4132], ["Ga", 0.6667, 0.6667, 0.4132], ["Ga", 0.8333, 1.0, 0.4132], ["Ga", 0.6667, 0.1667, 0.4132], ["Ga", 0.8333, 0.5, 0.4132], ["Ga", 0.0, 0.8333, 0.4132], ["Ga", 1.0, 0.3333, 0.4132], ["N", 0.0, 0.5, 0.4001], ["N", 0.1667, 0.8333, 0.4001], ["N", 0.0, 0.0, 0.4001], ["N", 0.1667, 0.3333, 0.4001], ["N", 0.3333, 0.6667, 0.4001], ["N", 0.3333, 0.1667, 0.4001], ["N", 0.5, 0.5, 0.4001], ["N", 0.6667, 0.8333, 0.4001], ["N", 0.5, 0.0, 0.4001], ["N", 0.6667, 0.3333, 0.4001], ["N", 0.8333, 0.6667, 0.4001], ["N", 0.8333, 0.1667, 0.4001], ["Ga", 0.0, 0.5, 0.3602], ["Ga", 0.1667, 0.8333, 0.3602], ["Ga", 0.0, 0.0, 0.3602], ["Ga", 0.1667, 0.3333, 0.3602], ["Ga", 0.3333, 0.6667, 0.3602], ["Ga", 0.3333, 0.1667, 0.3602], ["Ga", 0.5, 0.5, 0.3602], ["Ga", 0.6667, 0.8333, 0.3602], ["Ga", 0.5, 0.0, 0.3602], ["Ga", 0.6667, 0.3333, 0.3602], ["Ga", 0.8333, 0.6667, 0.3602], ["Ga", 0.8333, 0.1667, 0.3602], ["N", 0.1667, 0.6667, 0.3472], ["N", 0.3333, 1.0, 0.3472], ["N", 0.1667, 0.1667, 0.3472], ["N", 0.3333, 0.5, 0.3472], ["N", 0.5, 0.8333, 0.3472], ["N", 0.5, 0.3333, 0.3472], ["N", 0.6667, 0.6667, 0.3472], ["N", 0.8333, 1.0, 0.3472], ["N", 0.6667, 0.1667, 0.3472], ["N", 0.8333, 0.5, 0.3472], ["N", 0.0, 0.8333, 0.3472], ["N", 1.0, 0.3333, 0.3472], ["H", 0.3333, 1.0, 0.3264], ["H", 0.1667, 0.1667, 0.3264], ["H", 0.3333, 0.5, 0.3264], ["H", 0.5, 0.8333, 0.3264], ["H", 0.6667, 0.6667, 0.3264], ["H", 0.6667, 0.1667, 0.3264], ["H", 0.8333, 0.5, 0.3264], ["H", 0.0, 0.8333, 0.3264], ["H", 1.0, 0.3333, 0.3264], ["Ga", 0.9891, 0.4927, 0.9994], ["Ga", 0.1699, 0.8306, 0.9979], ["Ga", 0.998, 0.9967, 1.0], ["Ga", 0.1723, 0.3334, 1.0], ["Ga", 0.3249, 0.6613, 0.0013], ["Ga", 0.328, 0.1583, 0.0007], ["Ga", 0.4925, 0.494, 0.001], ["Ga", 0.6543, 0.8255, 0.9987], ["Ga", 0.4947, 0.9938, 0.0068], ["Ga", 0.6627, 0.3349, 0.0005], ["Ga", 0.8337, 0.6682, 0.0027], ["Ga", 0.8333, 0.1637, 0.006], ["N", 0.1547, 0.6587, 0.0126], ["N", 0.3309, 0.9955, 0.0149], ["N", 0.1619, 0.1624, 0.0129], ["N", 0.3321, 0.5001, 0.0143], ["N", 0.497, 0.8305, 0.0152], ["N", 0.4938, 0.326, 0.0138], ["N", 0.6626, 0.6636, 0.0123], ["N", 0.8269, 0.9929, 0.012], ["N", 0.6652, 0.1662, 0.0116], ["N", 0.8283, 0.4989, 0.0141], ["N", 0.0042, 0.8339, 0.0128], ["N", 0.001, 0.3311, 0.0121], ["Ga", 0.1651, 0.6664, 0.0526], ["Ga", 0.3312, 0.9992, 0.0543], ["Ga", 0.1662, 0.1663, 0.0529], ["Ga", 0.3336, 0.5004, 0.0536], ["Ga", 0.4998, 0.8315, 0.0544], ["Ga", 0.4988, 0.3324, 0.0533], ["Ga", 0.6656, 0.666, 0.0529], ["Ga", 0.8325, 0.997, 0.0533], ["Ga", 0.6663, 0.1679, 0.0543], ["Ga", 0.8335, 0.5004, 0.0536], ["Ga", 0.002, 0.8339, 0.0529], ["Ga", 0.0027, 0.3356, 0.0534], ["N", 0.0, 0.5, 0.066], ["N", 0.1667, 0.8333, 0.066], ["N", 0.0, 0.0, 0.066], ["N", 0.1667, 0.3333, 0.066], ["N", 0.3333, 0.6667, 0.066], ["N", 0.3333, 0.1667, 0.066], ["N", 0.5, 0.5, 0.066], ["N", 0.6667, 0.8333, 0.066], ["N", 0.5, 0.0, 0.066], ["N", 0.6667, 0.3333, 0.066], ["N", 0.8333, 0.6667, 0.066], ["N", 0.8333, 0.1667, 0.066], ["Ga", 0.0, 0.5, 0.1059], ["Ga", 0.1667, 0.8333, 0.1059], ["Ga", 0.0, 0.0, 0.1059], ["Ga", 0.1667, 0.3333, 0.1059], ["Ga", 0.3333, 0.6667, 0.1059], ["Ga", 0.3333, 0.1667, 0.1059], ["Ga", 0.5, 0.5, 0.1059], ["Ga", 0.6667, 0.8333, 0.1059], ["Ga", 0.5, 0.0, 0.1059], ["Ga", 0.6667, 0.3333, 0.1059], ["Ga", 0.8333, 0.6667, 0.1059], ["Ga", 0.8333, 0.1667, 0.1059], ["N", 0.1667, 0.6667, 0.119], ["N", 0.3333, 1.0, 0.119], ["N", 0.1667, 0.1667, 0.119], ["N", 0.3333, 0.5, 0.119], ["N", 0.5, 0.8333, 0.119], ["N", 0.5, 0.3333, 0.119], ["N", 0.6667, 0.6667, 0.119], ["N", 0.8333, 1.0, 0.119], ["N", 0.6667, 0.1667, 0.119], ["N", 0.8333, 0.5, 0.119], ["N", 0.0, 0.8333, 0.119], ["N", 1.0, 0.3333, 0.119], ["Ga", 0.1667, 0.6667, 0.1589], ["Ga", 0.3333, 1.0, 0.1589], ["Ga", 0.1667, 0.1667, 0.1589], ["Ga", 0.3333, 0.5, 0.1589], ["Ga", 0.5, 0.8333, 0.1589], ["Ga", 0.5, 0.3333, 0.1589], ["Ga", 0.6667, 0.6667, 0.1589], ["Ga", 0.8333, 1.0, 0.1589], ["Ga", 0.6667, 0.1667, 0.1589], ["Ga", 0.8333, 0.5, 0.1589], ["Ga", 0.0, 0.8333, 0.1589], ["Ga", 1.0, 0.3333, 0.1589], ["N", 0.0, 0.5, 0.1719], ["N", 0.1667, 0.8333, 0.1719], ["N", 0.0, 0.0, 0.1719], ["N", 0.1667, 0.3333, 0.1719], ["N", 0.3333, 0.6667, 0.1719], ["N", 0.3333, 0.1667, 0.1719], ["N", 0.5, 0.5, 0.1719], ["N", 0.6667, 0.8333, 0.1719], ["N", 0.5, 0.0, 0.1719], ["N", 0.6667, 0.3333, 0.1719], ["N", 0.8333, 0.6667, 0.1719], ["N", 0.8333, 0.1667, 0.1719], ["Ga", 0.0, 0.5, 0.2118], ["Ga", 0.1667, 0.8333, 0.2118], ["Ga", 0.0, 0.0, 0.2118], ["Ga", 0.1667, 0.3333, 0.2118], ["Ga", 0.3333, 0.6667, 0.2118], ["Ga", 0.3333, 0.1667, 0.2118], ["Ga", 0.5, 0.5, 0.2118], ["Ga", 0.6667, 0.8333, 0.2118], ["Ga", 0.5, 0.0, 0.2118], ["Ga", 0.6667, 0.3333, 0.2118], ["Ga", 0.8333, 0.6667, 0.2118], ["Ga", 0.8333, 0.1667, 0.2118], ["N", 0.1667, 0.6667, 0.2249], ["N", 0.3333, 1.0, 0.2249], ["N", 0.1667, 0.1667, 0.2249], ["N", 0.3333, 0.5, 0.2249], ["N", 0.5, 0.8333, 0.2249], ["N", 0.5, 0.3333, 0.2249], ["N", 0.6667, 0.6667, 0.2249], ["N", 0.8333, 1.0, 0.2249], ["N", 0.6667, 0.1667, 0.2249], ["N", 0.8333, 0.5, 0.2249], ["N", 0.0, 0.8333, 0.2249], ["N", 1.0, 0.3333, 0.2249], ["H", 0.3333, 1.0, 0.2457], ["H", 0.1667, 0.1667, 0.2457], ["H", 0.3333, 0.5, 0.2457], ["H", 0.5, 0.8333, 0.2457], ["H", 0.6667, 0.6667, 0.2457], ["H", 0.6667, 0.1667, 0.2457], ["H", 0.8333, 0.5, 0.2457], ["H", 0.0, 0.8333, 0.2457], ["H", 1.0, 0.3333, 0.2457], ["B", 0.2376, 0.5569, 0.8445], ["B", 0.7508, 0.1424, 0.632], ["B", 0.9013, 0.5898, 0.6815], ["O", 0.9165, 0.441, 0.9642], ["B", 0.6383, 0.4316, 0.671], ["N", 0.2271, 0.8655, 0.9605], ["O", 0.4676, 0.0016, 0.6107], ["O", 0.3116, 0.1218, 0.9644], ["B", 0.7294, 0.5658, 0.8523], ["O", 0.6381, 0.8023, 0.8099], ["B", 0.8576, 0.2136, 0.8112], ["O", 0.4519, 0.8375, 0.888], ["B", 0.5649, 0.736, 0.704], ["O", 0.4568, 0.9577, 0.7334], ["O", 0.0414, 0.182, 0.6891], ["O", 0.8221, 0.2633, 0.6895], ["B", 0.3817, 0.9921, 0.7507], ["B", 0.3368, 0.6072, 0.7615], ["O", 0.8924, 0.5004, 0.8188], ["B", 0.2592, 0.0032, 0.9493], ["O", 0.8545, 0.7127, 0.9639], ["O", 0.8951, 0.0595, 0.8511], ["N", 0.0759, 0.0498, 0.8252], ["O", 0.3483, 0.1313, 0.6079], ["O", 0.49, 0.2704, 0.7977], ["B", 0.8125, 0.405, 0.8739], ["N", 0.8206, 0.1192, 0.6103], ["O", 0.7479, 0.4896, 0.8692], ["B", 0.7267, 0.5222, 0.6184], ["B", 0.3342, 0.6351, 0.6793], ["O", 0.6968, 0.7502, 0.7014], ["B", 0.1709, 0.5988, 0.7998], ["O", 0.8137, 0.6445, 0.6085], ["B", 0.1509, 0.6972, 0.6939], ["B", 0.338, 0.682, 0.6331], ["O", 0.8463, 0.5471, 0.9297], ["O", 0.9695, 0.9725, 0.9623], ["O", 0.3769, 0.4242, 0.8763], ["O", 0.7388, 0.0877, 0.8786], ["O", 0.2833, 0.5861, 0.6538], ["B", 0.0064, 0.1641, 0.7161], ["B", 0.3115, 0.4795, 0.8034], ["O", 0.6873, 0.3622, 0.7368], ["B", 0.5599, 0.3555, 0.7384], ["O", 0.2111, 0.3519, 0.9638], ["O", 0.1198, 0.6683, 0.7845], ["O", 0.5563, 0.8241, 0.7215], ["B", 0.3713, 0.4783, 0.9004], ["O", 0.0433, 0.0912, 0.7331], ["N", 0.2873, 0.227, 0.6884], ["O", 0.4589, 0.6478, 0.6868], ["B", 0.8022, 0.3265, 0.6683], ["N", 0.1318, 0.5635, 0.8281], ["O", 0.2139, 0.8779, 0.6089], ["B", 0.6735, 0.1533, 0.89], ["O", 0.2784, 0.628, 0.8685], ["B", 0.5673, 0.412, 0.9575], ["O", 0.1192, 0.1173, 0.7778], ["O", 0.2404, 0.9412, 0.748], ["B", 0.8388, 0.9982, 0.6108], ["B", 0.6688, 0.7279, 0.8234], ["B", 0.868, 0.6721, 0.9362], ["O", 0.1568, 0.8152, 0.8919], ["B", 0.4032, 0.292, 0.6692], ["N", 0.4694, 0.4453, 0.962], ["O", 0.0281, 0.7225, 0.7458], ["B", 0.9889, 0.505, 0.8384], ["N", 0.2795, 0.2777, 0.7424], ["B", 0.3836, 0.6946, 0.8867], ["B", 0.4959, 0.4538, 0.6316], ["O", 0.6372, 0.0311, 0.6445], ["O", 0.1635, 0.812, 0.7066], ["B", 0.183, 0.9549, 0.8989], ["B", 0.7267, 0.6524, 0.6935], ["B", 0.3188, 0.8136, 0.9529], ["O", 0.273, 0.0605, 0.8016], ["B", 0.4531, 0.8331, 0.735], ["O", 0.235, 0.0207, 0.9224], ["O", 0.6248, 0.5175, 0.6899], ["O", 0.6109, 0.8169, 0.9623], ["B", 0.917, 0.8515, 0.9504], ["B", 0.5122, 0.9468, 0.6327], ["B", 0.9757, 0.0966, 0.828], ["B", 0.3351, 0.2509, 0.7175], ["N", 0.3439, 0.707, 0.9653], ["O", 0.26, 0.6732, 0.6962], ["B", 0.3924, 0.4137, 0.7587], ["B", 0.8886, 0.3041, 0.7143], ["O", 0.7383, 0.8651, 0.6074], ["B", 0.3315, 0.0024, 0.6105], ["B", 0.1499, 0.1645, 0.7518], ["B", 0.0953, 0.1646, 0.6231], ["B", 0.8002, 0.1039, 0.8542], ["O", 0.4614, 0.2571, 0.7211], ["O", 0.7141, 0.3936, 0.6085], ["O", 0.3246, 0.3882, 0.9217], ["N", 0.9421, 0.4415, 0.8639], ["O", 0.7216, 0.2919, 0.8899], ["B", 0.8214, 0.4331, 0.7449], ["B", 0.8658, 0.4319, 0.7947], ["B", 0.1519, 0.1861, 0.6758], ["O", 0.7888, 0.453, 0.6726], ["B", 0.1459, 0.8262, 0.7339], ["O", 0.9148, 0.4248, 0.7269], ["B", 0.8338, 0.3825, 0.6188], ["O", 0.5306, 0.2946, 0.6704], ["B", 0.0109, 0.6373, 0.7678], ["N", 0.3725, 0.4068, 0.7904], ["O", 0.3076, 0.6439, 0.6075], ["B", 0.1221, 0.8535, 0.868], ["N", 0.1462, 0.9993, 0.8742], ["N", 0.4479, 0.881, 0.9365], ["N", 0.671, 0.3837, 0.9617], ["O", 0.3561, 0.733, 0.7516], ["O", 0.9608, 0.1796, 0.8088], ["N", 0.2661, 0.5608, 0.7877], ["O", 0.9847, 0.0324, 0.6098], ["O", 0.4168, 0.6188, 0.9044], ["N", 0.7932, 0.2839, 0.6412], ["B", 0.0988, 0.9731, 0.8465], ["B", 0.4038, 0.1361, 0.7903], ["B", 0.3715, 0.424, 0.8487], ["O", 0.6386, 0.4996, 0.6413], ["O", 0.453, 0.0809, 0.7714], ["O", 0.9337, 0.2239, 0.7264], ["O", 0.3848, 0.5344, 0.748], ["O", 0.0767, 0.8313, 0.8419], ["N", 0.8773, 0.5093, 0.77], ["B", 0.3279, 0.3944, 0.9492], ["O", 0.1558, 0.2835, 0.6093], ["O", 0.1254, 0.1449, 0.6489], ["B", 0.4323, 0.3475, 0.8078], ["O", 0.9116, 0.8002, 0.924], ["O", 0.4905, 0.4992, 0.6072], ["B", 0.815, 0.452, 0.9515], ["O", 0.8477, 0.2995, 0.7924], ["O", 0.9572, 0.4536, 0.6076], ["B", 0.4869, 0.9307, 0.909], ["O", 0.767, 0.1629, 0.8328], ["O", 0.5342, 0.4408, 0.7533], ["O", 0.392, 0.3718, 0.6486], ["O", 0.428, 0.8185, 0.6424], ["B", 0.4838, 0.7949, 0.9538], ["O", 0.0304, 0.6062, 0.6796], ["N", 0.304, 0.4834, 0.8332], ["O", 0.5545, 0.0712, 0.9046], ["N", 0.7004, 0.6469, 0.8386], ["O", 0.8649, 0.6843, 0.689], ["B", 0.1587, 0.0779, 0.8005], ["O", 0.4302, 0.3567, 0.8357]]}, "structure_after_r2scan": {"lattice_angstrom": [[9.567, 5.524, 0.0], [-9.567, 5.524, 0.0], [0.0, 0.0, 49.048]], "sites_fractional": [["Ga", 0.9988, 0.4988, 0.5719], ["Ga", 0.1704, 0.8357, 0.5723], ["Ga", 0.0035, 0.005, 0.5712], ["Ga", 0.1686, 0.3322, 0.574], ["Ga", 0.3323, 0.6661, 0.5718], ["Ga", 0.3378, 0.1675, 0.5717], ["Ga", 0.4964, 0.5005, 0.5709], ["Ga", 0.6736, 0.8359, 0.5716], ["Ga", 0.5032, 0.002, 0.5709], ["Ga", 0.671, 0.342, 0.5699], ["Ga", 0.8348, 0.6684, 0.5712], ["Ga", 0.8394, 0.1708, 0.5732], ["N", 0.1644, 0.667, 0.5595], ["N", 0.3378, 0.0003, 0.5575], ["N", 0.1719, 0.1674, 0.559], ["N", 0.3295, 0.4989, 0.5585], ["N", 0.504, 0.835, 0.56], ["N", 0.5022, 0.3347, 0.5586], ["N", 0.6662, 0.6667, 0.5588], ["N", 0.838, 0.0048, 0.5576], ["N", 0.6705, 0.1719, 0.5603], ["N", 0.837, 0.5044, 0.5574], ["N", 0.0024, 0.8365, 0.5601], ["N", 0.0038, 0.3347, 0.5593], ["Ga", 0.1659, 0.6665, 0.5195], ["Ga", 0.3337, 0.0001, 0.5186], ["Ga", 0.1675, 0.1672, 0.5193], ["Ga", 0.3317, 0.499, 0.5192], ["Ga", 0.5005, 0.8333, 0.5194], ["Ga", 0.4998, 0.3332, 0.5188], ["Ga", 0.6664, 0.6666, 0.5191], ["Ga", 0.8341, 0.001, 0.5187], ["Ga", 0.6677, 0.1673, 0.5194], ["Ga", 0.8345, 0.501, 0.5184], ["Ga", 0.0006, 0.8341, 0.5194], ["Ga", 0.0009, 0.3332, 0.5196], ["N", 0.0, 0.5, 0.506], ["N", 0.1667, 0.8333, 0.506], ["N", 0.0, 0.0, 0.506], ["N", 0.1667, 0.3333, 0.506], ["N", 0.3333, 0.6667, 0.506], ["N", 0.3333, 0.1667, 0.506], ["N", 0.5, 0.5, 0.506], ["N", 0.6667, 0.8333, 0.506], ["N", 0.5, 0.0, 0.506], ["N", 0.6667, 0.3333, 0.506], ["N", 0.8333, 0.6667, 0.506], ["N", 0.8333, 0.1667, 0.506], ["Ga", 0.0, 0.5, 0.4661], ["Ga", 0.1667, 0.8333, 0.4661], ["Ga", 0.0, 0.0, 0.4661], ["Ga", 0.1667, 0.3333, 0.4661], ["Ga", 0.3333, 0.6667, 0.4661], ["Ga", 0.3333, 0.1667, 0.4661], ["Ga", 0.5, 0.5, 0.4661], ["Ga", 0.6667, 0.8333, 0.4661], ["Ga", 0.5, 0.0, 0.4661], ["Ga", 0.6667, 0.3333, 0.4661], ["Ga", 0.8333, 0.6667, 0.4661], ["Ga", 0.8333, 0.1667, 0.4661], ["N", 0.1667, 0.6667, 0.4531], ["N", 0.3333, 1.0, 0.4531], ["N", 0.1667, 0.1667, 0.4531], ["N", 0.3333, 0.5, 0.4531], ["N", 0.5, 0.8333, 0.4531], ["N", 0.5, 0.3333, 0.4531], ["N", 0.6667, 0.6667, 0.4531], ["N", 0.8333, 1.0, 0.4531], ["N", 0.6667, 0.1667, 0.4531], ["N", 0.8333, 0.5, 0.4531], ["N", 0.0, 0.8333, 0.4531], ["N", 1.0, 0.3333, 0.4531], ["Ga", 0.1667, 0.6667, 0.4132], ["Ga", 0.3333, 1.0, 0.4132], ["Ga", 0.1667, 0.1667, 0.4132], ["Ga", 0.3333, 0.5, 0.4132], ["Ga", 0.5, 0.8333, 0.4132], ["Ga", 0.5, 0.3333, 0.4132], ["Ga", 0.6667, 0.6667, 0.4132], ["Ga", 0.8333, 1.0, 0.4132], ["Ga", 0.6667, 0.1667, 0.4132], ["Ga", 0.8333, 0.5, 0.4132], ["Ga", 0.0, 0.8333, 0.4132], ["Ga", 1.0, 0.3333, 0.4132], ["N", 0.0, 0.5, 0.4001], ["N", 0.1667, 0.8333, 0.4001], ["N", 0.0, 0.0, 0.4001], ["N", 0.1667, 0.3333, 0.4001], ["N", 0.3333, 0.6667, 0.4001], ["N", 0.3333, 0.1667, 0.4001], ["N", 0.5, 0.5, 0.4001], ["N", 0.6667, 0.8333, 0.4001], ["N", 0.5, 0.0, 0.4001], ["N", 0.6667, 0.3333, 0.4001], ["N", 0.8333, 0.6667, 0.4001], ["N", 0.8333, 0.1667, 0.4001], ["Ga", 0.0, 0.5, 0.3602], ["Ga", 0.1667, 0.8333, 0.3602], ["Ga", 0.0, 0.0, 0.3602], ["Ga", 0.1667, 0.3333, 0.3602], ["Ga", 0.3333, 0.6667, 0.3602], ["Ga", 0.3333, 0.1667, 0.3602], ["Ga", 0.5, 0.5, 0.3602], ["Ga", 0.6667, 0.8333, 0.3602], ["Ga", 0.5, 0.0, 0.3602], ["Ga", 0.6667, 0.3333, 0.3602], ["Ga", 0.8333, 0.6667, 0.3602], ["Ga", 0.8333, 0.1667, 0.3602], ["N", 0.1667, 0.6667, 0.3472], ["N", 0.3333, 1.0, 0.3472], ["N", 0.1667, 0.1667, 0.3472], ["N", 0.3333, 0.5, 0.3472], ["N", 0.5, 0.8333, 0.3472], ["N", 0.5, 0.3333, 0.3472], ["N", 0.6667, 0.6667, 0.3472], ["N", 0.8333, 1.0, 0.3472], ["N", 0.6667, 0.1667, 0.3472], ["N", 0.8333, 0.5, 0.3472], ["N", 0.0, 0.8333, 0.3472], ["N", 1.0, 0.3333, 0.3472], ["H", 0.3333, 1.0, 0.3264], ["H", 0.1667, 0.1667, 0.3264], ["H", 0.3333, 0.5, 0.3264], ["H", 0.5, 0.8333, 0.3264], ["H", 0.6667, 0.6667, 0.3264], ["H", 0.6667, 0.1667, 0.3264], ["H", 0.8333, 0.5, 0.3264], ["H", 0.0, 0.8333, 0.3264], ["H", 1.0, 0.3333, 0.3264], ["Ga", 0.9899, 0.4936, 0.999], ["Ga", 0.1692, 0.8331, 0.9982], ["Ga", 0.9992, 0.9998, 0.0002], ["Ga", 0.1735, 0.3344, 0.9993], ["Ga", 0.3252, 0.6624, 0.0003], ["Ga", 0.3302, 0.16, 0.0007], ["Ga", 0.4937, 0.496, 0.0003], ["Ga", 0.6557, 0.8273, 0.9991], ["Ga", 0.4953, 0.9947, 0.0012], ["Ga", 0.6634, 0.3374, 0.9995], ["Ga", 0.8342, 0.6704, 0.0025], ["Ga", 0.8332, 0.166, 0.0042], ["N", 0.1555, 0.6602, 0.0124], ["N", 0.3338, 0.9965, 0.0144], ["N", 0.164, 0.1646, 0.013], ["N", 0.3334, 0.502, 0.014], ["N", 0.4967, 0.833, 0.0145], ["N", 0.4956, 0.3293, 0.0136], ["N", 0.6633, 0.6648, 0.0125], ["N", 0.8277, 0.9955, 0.0121], ["N", 0.6648, 0.1677, 0.0109], ["N", 0.8292, 0.5009, 0.0139], ["N", 0.0039, 0.8359, 0.0132], ["N", 0.002, 0.3321, 0.012], ["Ga", 0.1651, 0.6664, 0.0523], ["Ga", 0.333, 0.9993, 0.0535], ["Ga", 0.1666, 0.1667, 0.0528], ["Ga", 0.3338, 0.5008, 0.0532], ["Ga", 0.4995, 0.8333, 0.0535], ["Ga", 0.4992, 0.3327, 0.053], ["Ga", 0.6655, 0.6661, 0.0528], ["Ga", 0.8324, 0.9978, 0.053], ["Ga", 0.665, 0.1669, 0.0532], ["Ga", 0.8332, 0.5004, 0.0533], ["Ga", 0.002, 0.8342, 0.0529], ["Ga", 0.0024, 0.3351, 0.0529], ["N", 0.0, 0.5, 0.066], ["N", 0.1667, 0.8333, 0.066], ["N", 0.0, 0.0, 0.066], ["N", 0.1667, 0.3333, 0.066], ["N", 0.3333, 0.6667, 0.066], ["N", 0.3333, 0.1667, 0.066], ["N", 0.5, 0.5, 0.066], ["N", 0.6667, 0.8333, 0.066], ["N", 0.5, 0.0, 0.066], ["N", 0.6667, 0.3333, 0.066], ["N", 0.8333, 0.6667, 0.066], ["N", 0.8333, 0.1667, 0.066], ["Ga", 0.0, 0.5, 0.1059], ["Ga", 0.1667, 0.8333, 0.1059], ["Ga", 0.0, 0.0, 0.1059], ["Ga", 0.1667, 0.3333, 0.1059], ["Ga", 0.3333, 0.6667, 0.1059], ["Ga", 0.3333, 0.1667, 0.1059], ["Ga", 0.5, 0.5, 0.1059], ["Ga", 0.6667, 0.8333, 0.1059], ["Ga", 0.5, 0.0, 0.1059], ["Ga", 0.6667, 0.3333, 0.1059], ["Ga", 0.8333, 0.6667, 0.1059], ["Ga", 0.8333, 0.1667, 0.1059], ["N", 0.1667, 0.6667, 0.119], ["N", 0.3333, 1.0, 0.119], ["N", 0.1667, 0.1667, 0.119], ["N", 0.3333, 0.5, 0.119], ["N", 0.5, 0.8333, 0.119], ["N", 0.5, 0.3333, 0.119], ["N", 0.6667, 0.6667, 0.119], ["N", 0.8333, 1.0, 0.119], ["N", 0.6667, 0.1667, 0.119], ["N", 0.8333, 0.5, 0.119], ["N", 0.0, 0.8333, 0.119], ["N", 1.0, 0.3333, 0.119], ["Ga", 0.1667, 0.6667, 0.1589], ["Ga", 0.3333, 1.0, 0.1589], ["Ga", 0.1667, 0.1667, 0.1589], ["Ga", 0.3333, 0.5, 0.1589], ["Ga", 0.5, 0.8333, 0.1589], ["Ga", 0.5, 0.3333, 0.1589], ["Ga", 0.6667, 0.6667, 0.1589], ["Ga", 0.8333, 1.0, 0.1589], ["Ga", 0.6667, 0.1667, 0.1589], ["Ga", 0.8333, 0.5, 0.1589], ["Ga", 0.0, 0.8333, 0.1589], ["Ga", 1.0, 0.3333, 0.1589], ["N", 0.0, 0.5, 0.1719], ["N", 0.1667, 0.8333, 0.1719], ["N", 0.0, 0.0, 0.1719], ["N", 0.1667, 0.3333, 0.1719], ["N", 0.3333, 0.6667, 0.1719], ["N", 0.3333, 0.1667, 0.1719], ["N", 0.5, 0.5, 0.1719], ["N", 0.6667, 0.8333, 0.1719], ["N", 0.5, 0.0, 0.1719], ["N", 0.6667, 0.3333, 0.1719], ["N", 0.8333, 0.6667, 0.1719], ["N", 0.8333, 0.1667, 0.1719], ["Ga", 0.0, 0.5, 0.2118], ["Ga", 0.1667, 0.8333, 0.2118], ["Ga", 0.0, 0.0, 0.2118], ["Ga", 0.1667, 0.3333, 0.2118], ["Ga", 0.3333, 0.6667, 0.2118], ["Ga", 0.3333, 0.1667, 0.2118], ["Ga", 0.5, 0.5, 0.2118], ["Ga", 0.6667, 0.8333, 0.2118], ["Ga", 0.5, 0.0, 0.2118], ["Ga", 0.6667, 0.3333, 0.2118], ["Ga", 0.8333, 0.6667, 0.2118], ["Ga", 0.8333, 0.1667, 0.2118], ["N", 0.1667, 0.6667, 0.2249], ["N", 0.3333, 1.0, 0.2249], ["N", 0.1667, 0.1667, 0.2249], ["N", 0.3333, 0.5, 0.2249], ["N", 0.5, 0.8333, 0.2249], ["N", 0.5, 0.3333, 0.2249], ["N", 0.6667, 0.6667, 0.2249], ["N", 0.8333, 1.0, 0.2249], ["N", 0.6667, 0.1667, 0.2249], ["N", 0.8333, 0.5, 0.2249], ["N", 0.0, 0.8333, 0.2249], ["N", 1.0, 0.3333, 0.2249], ["H", 0.3333, 1.0, 0.2457], ["H", 0.1667, 0.1667, 0.2457], ["H", 0.3333, 0.5, 0.2457], ["H", 0.5, 0.8333, 0.2457], ["H", 0.6667, 0.6667, 0.2457], ["H", 0.6667, 0.1667, 0.2457], ["H", 0.8333, 0.5, 0.2457], ["H", 0.0, 0.8333, 0.2457], ["H", 1.0, 0.3333, 0.2457], ["B", 0.2622, 0.6049, 0.8463], ["B", 0.7483, 0.145, 0.633], ["B", 0.881, 0.5737, 0.6866], ["O", 0.9145, 0.4382, 0.9645], ["B", 0.6216, 0.4028, 0.6819], ["N", 0.2223, 0.868, 0.9608], ["O", 0.467, 0.9978, 0.611], ["O", 0.3204, 0.1282, 0.9646], ["B", 0.7414, 0.6155, 0.8593], ["O", 0.6761, 0.8916, 0.8256], ["B", 0.8467, 0.2213, 0.8171], ["O", 0.4641, 0.8964, 0.8949], ["B", 0.5449, 0.7245, 0.7064], ["O", 0.4422, 0.957, 0.7356], ["O", 0.0248, 0.1726, 0.6904], ["O", 0.8106, 0.2498, 0.6907], ["B", 0.3633, 0.9922, 0.7519], ["B", 0.3195, 0.6057, 0.7629], ["O", 0.8971, 0.5034, 0.8217], ["B", 0.2628, 0.0092, 0.9494], ["O", 0.8559, 0.7209, 0.9642], ["O", 0.9224, 0.1053, 0.8589], ["N", 0.0613, 0.0533, 0.8279], ["O", 0.3494, 0.129, 0.608], ["O", 0.4612, 0.263, 0.8023], ["B", 0.8253, 0.45, 0.8787], ["N", 0.8163, 0.1205, 0.6108], ["O", 0.7567, 0.5308, 0.8747], ["B", 0.719, 0.5271, 0.6187], ["B", 0.3193, 0.6226, 0.6805], ["O", 0.6757, 0.7344, 0.7055], ["B", 0.1673, 0.6134, 0.8022], ["O", 0.8163, 0.6462, 0.6083], ["B", 0.1334, 0.6798, 0.696], ["B", 0.3367, 0.6805, 0.6338], ["O", 0.8593, 0.5591, 0.9308], ["O", 0.9776, 0.9814, 0.9626], ["O", 0.4198, 0.4914, 0.8783], ["O", 0.7734, 0.1372, 0.8881], ["O", 0.2761, 0.5847, 0.654], ["B", 0.9908, 0.1517, 0.7176], ["B", 0.307, 0.494, 0.8061], ["O", 0.6682, 0.3545, 0.7407], ["B", 0.5405, 0.3487, 0.7424], ["O", 0.2127, 0.3561, 0.9634], ["O", 0.1073, 0.6734, 0.7869], ["O", 0.5351, 0.8189, 0.7219], ["B", 0.3943, 0.5368, 0.9016], ["O", 0.0326, 0.0805, 0.7338], ["N", 0.2734, 0.2272, 0.6903], ["O", 0.4434, 0.6357, 0.6884], ["B", 0.7898, 0.3162, 0.6704], ["N", 0.1422, 0.5934, 0.8315], ["O", 0.2135, 0.8763, 0.6087], ["B", 0.7039, 0.2002, 0.8981], ["O", 0.3208, 0.6997, 0.8672], ["B", 0.5683, 0.418, 0.9564], ["O", 0.0938, 0.1175, 0.7798], ["O", 0.2215, 0.9342, 0.7484], ["B", 0.8324, 0.998, 0.6114], ["B", 0.6962, 0.8005, 0.8353], ["B", 0.878, 0.6826, 0.9369], ["O", 0.1583, 0.8224, 0.8926], ["B", 0.3894, 0.2869, 0.6713], ["N", 0.4709, 0.452, 0.9613], ["O", 0.0152, 0.7081, 0.7461], ["B", 0.9992, 0.534, 0.8417], ["N", 0.2609, 0.2755, 0.7447], ["B", 0.4054, 0.7556, 0.889], ["B", 0.4839, 0.4416, 0.6313], ["O", 0.6358, 0.0323, 0.6454], ["O", 0.1548, 0.8001, 0.7075], ["B", 0.1879, 0.9624, 0.8991], ["B", 0.7074, 0.6372, 0.6985], ["B", 0.3228, 0.8253, 0.9552], ["O", 0.2445, 0.0519, 0.8015], ["B", 0.4351, 0.8307, 0.7361], ["O", 0.2475, 0.0298, 0.9226], ["O", 0.6047, 0.5008, 0.6947], ["O", 0.6118, 0.8129, 0.9629], ["B", 0.9251, 0.8609, 0.9505], ["B", 0.5125, 0.9446, 0.6334], ["B", 0.9729, 0.112, 0.8329], ["B", 0.3184, 0.2501, 0.72], ["N", 0.3444, 0.7106, 0.9641], ["O", 0.2373, 0.6482, 0.6975], ["B", 0.3727, 0.4103, 0.7619], ["B", 0.87, 0.2883, 0.7166], ["O", 0.7314, 0.8653, 0.6076], ["B", 0.3314, 0.0001, 0.6109], ["B", 0.132, 0.1603, 0.7537], ["B", 0.0869, 0.1647, 0.6243], ["B", 0.827, 0.1479, 0.8627], ["O", 0.445, 0.2567, 0.7235], ["O", 0.7096, 0.3954, 0.6091], ["O", 0.3316, 0.4421, 0.9221], ["N", 0.9578, 0.4962, 0.869], ["O", 0.7393, 0.3355, 0.895], ["B", 0.8036, 0.4206, 0.7484], ["B", 0.8577, 0.43, 0.7981], ["B", 0.1385, 0.1842, 0.6774], ["O", 0.7664, 0.4353, 0.6779], ["B", 0.1323, 0.8156, 0.7347], ["O", 0.8896, 0.4064, 0.7291], ["B", 0.8275, 0.3837, 0.6199], ["O", 0.5154, 0.2824, 0.6732], ["B", 0.9988, 0.631, 0.7694], ["N", 0.3541, 0.4083, 0.7936], ["O", 0.309, 0.6446, 0.6077], ["B", 0.1194, 0.8602, 0.8691], ["N", 0.1472, 0.0081, 0.8755], ["N", 0.4688, 0.9203, 0.9449], ["N", 0.6737, 0.3919, 0.9612], ["O", 0.3349, 0.7282, 0.7518], ["O", 0.9425, 0.1793, 0.8128], ["N", 0.2554, 0.5681, 0.7897], ["O", 0.9784, 0.0314, 0.6103], ["O", 0.4326, 0.6749, 0.9066], ["N", 0.788, 0.2856, 0.6425], ["B", 0.0909, 0.9785, 0.8483], ["B", 0.377, 0.1345, 0.7917], ["B", 0.3979, 0.4726, 0.8507], ["O", 0.6261, 0.5087, 0.6386], ["O", 0.4312, 0.0887, 0.7717], ["O", 0.9162, 0.2088, 0.7284], ["O", 0.3695, 0.5322, 0.7503], ["O", 0.067, 0.8366, 0.8436], ["N", 0.868, 0.5017, 0.7726], ["B", 0.3312, 0.415, 0.9486], ["O", 0.1441, 0.2819, 0.6098], ["O", 0.1141, 0.1457, 0.65], ["B", 0.4206, 0.3556, 0.8111], ["O", 0.9249, 0.8105, 0.9246], ["O", 0.4507, 0.4601, 0.6061], ["B", 0.8186, 0.4578, 0.9515], ["O", 0.8223, 0.2919, 0.7968], ["O", 0.9503, 0.4499, 0.6081], ["B", 0.5123, 0.9805, 0.9174], ["O", 0.7837, 0.2011, 0.8421], ["O", 0.5147, 0.4336, 0.7571], ["O", 0.3838, 0.3616, 0.6496], ["O", 0.4301, 0.8159, 0.6429], ["B", 0.4892, 0.8058, 0.9558], ["O", 0.0076, 0.5877, 0.6829], ["N", 0.3218, 0.5235, 0.8356], ["O", 0.5943, 0.1212, 0.9156], ["N", 0.7173, 0.7026, 0.8467], ["O", 0.8448, 0.6674, 0.6944], ["B", 0.1337, 0.0751, 0.802], ["O", 0.4458, 0.394, 0.8383]]}, "definitions": "The barrier for holes is the channel's valence edge less the insulator's, and that for electrons is the insulator's conduction edge less the channel's. By our own rule, the glass's valence edge passes over one filled level for every 20 anions, which in oxides usually puts it 0.2 to 0.7 eV under the highest, and with nitrogen can put it further. Its conduction edge passes over up to as many empty levels that are spread over fewer than ten atoms.", "run_times": ["r²SCAN and HSE06 on the channel's crystal (4 atoms): 11 s on 16 vCPUs (Intel Xeon).", "melt, quench and vibrations of the glass with PET-MAD, 6 runs (137 atoms): 1,628 to 3,449 s each on 4 vCPUs (AMD EPYC, Intel Xeon).", "r²SCAN relaxation of the glass in the DFT code, 6 runs (137 atoms): 357 to 791 s each on 16 vCPUs (AMD EPYC, Intel Xeon).", "levels of the glass in the DFT code, once with HSE06 and twice with dielectric-dependent PBE0, 6 runs (137 atoms): 206 to 301 s each on 16 vCPUs (AMD EPYC).", "melt and quench of the insulator on the channel with PET-MAD, 10 runs (318 atoms): 726 to 1,515 s each on 16 vCPUs (AMD EPYC, Intel Xeon).", "r²SCAN relaxation of the stack in the DFT code, 10 runs (408 atoms): 439 to 1,673 s each on 16 vCPUs (AMD EPYC, Intel Xeon)."]}